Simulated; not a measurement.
{"formula": "AgIrSbO6", "space_group": "P-31c", "property": "magnetic moments under pressure", "method": {"name": "r²SCAN, from cells of slightly less and more volume with the shape and atoms relaxed, at 0 K", "program": "dft", "known_error": "In our tests of r²SCAN on three strongly magnetic metals, the net moment's fall with pressure was within 12% of the measured one in two of them, but three times too small in YFe₂, and in 29 crystals whose d ln m/d ln V was 1 or more, another meta-GGA found no magnetic order in half, and typically differed by a factor of two in the rest."}, "notes": ["The values leave out spin–orbit coupling.", "The remaining notes are on the crystal's structure and ground state.", "A non-collinear magnetic order, of which none was calculated, may be lower.", "Without a U, r²SCAN can turn an insulating oxide or halide with moments into a metal.", "The magnetic orders were compared without spin–orbit coupling, which is strong on Ir, and can change which is lowest.", "r²SCAN can give a metal moments that are too large, or that the real one lacks, and can choose the wrong order."], "caution": "The crystal's structure or ground state is in some doubt; see the notes after the results.", "structure": {"cell": {"a": 5.246, "c": 9.572}, "sites": [["Ag", "2b", 0, 0, 0], ["Ir", "2c", "1/3", "2/3", 0.25], ["Sb", "2d", "2/3", "1/3", 0.25], ["O", "12i", 0.0092, 0.3754, 0.1381]], "relaxed_in": "r²SCAN", "starting_structure": "a calculated one from the Alexandria database"}, "values": {"log_moment_slope_with_log_volume": 2.6, "hydrostatic_bulk_modulus_GPa": 67.6}, "ground_state": {"method": "r²SCAN", "program": "dft", "energy_above_hull_meV_per_atom": 74, "magnetic_order": "antiferromagnetic"}, "notes_on_the_results": {"notes": ["With 2% less and more volume (steps of 0.02 in ln V), and the shape and atoms relaxed, in the same magnetic order, the pressure changes by +1.47 and −1.23 GPa, which is a bulk modulus of 67.6 GPa. Each 1% of volume changes a by 0.08% and c by 0.84%.", "The integral of the spin density's size, which is 0.24 μB per atom, changes by −5.25% when squeezed and by +5.15% when stretched, so d ln m/d ln V is 2.60.", "The remaining notes are on the crystal's structure and ground state.", "In its magnetic order, a distortion strains the crystal by up to 0.3% and shifts atoms by up to 0.02 Å, which is averaged out in the structure that is given."]}, "run_times": {"this_property": ["r²SCAN relaxation in a fixed cell, 7 runs (36 atoms, 192 k-points, spin-polarised): from 56 s (1 step) to 2.7 min (6 steps) on 16 vCPUs (AMD EPYC), summing to 14 min."]}}